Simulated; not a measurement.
{"formula": "Ti2GeO6", "space_group": "P4_2/mnm", "property": "Seebeck coefficient against doping and temperature", "of": {"carriers": "holes"}, "method": {"name": "Boltzmann equation at a constant relaxation time, on HSE06's bands with spin–orbit coupling, as our own script fitted them to its levels and r²SCAN's", "program": "The DFT code and BoltzTraP2 26.3.1", "known_error": "In our only tests with gaps over 1 eV in r²SCAN, on three oxides and TiCoSb, whose gaps reach 2.2 eV, it fell short of all 14 measured coefficients, typically by a third. Our checks add no k-points between the lines that a note describes, so a value can occasionally be off by several times what they show, above all where many bands cross near an edge, as in a supercell."}, "notes": ["Each mass is that of one parabolic band with as many holes and the same conductivity or Seebeck coefficient.", "The values without an axis are for grains of all orientations side by side.", "While one sign of carrier conducts, the coefficient depends on how the relaxation time changes with energy, and not on its length. The second set of values has scattering in proportion to the density of states, which in doped crystals missed measurements by more, nearly always falling short, and sometimes had the wrong sign.", "The highest power factor is sought among the dopings of 10¹⁷ to 10²¹ per cm³ that give the coefficient the carriers' own sign, and leave the Fermi level within 0.5 eV of the gap.", "Doping only moves the Fermi level in the static crystal's bands, which is crude at 10²¹ per cm³. Phonon drag and polarons are left out, and whether the crystal can be so doped or so heated isn't calculated.", "The remaining notes are on the crystal's structure and ground state.", "The gap in r²SCAN is typically 20 to 30% too narrow, by our tests."], "structure": {"cell": {"a": 4.534, "c": 8.807}, "sites": [["Ti", "4e", 0, 0, 0.3344], ["Ge", "2a", 0, 0, 0], ["O", "4f", 0.2996, 0.2996, 0], ["O", "8j", 0.3077, 0.3077, 0.3385]], "relaxed_in": "r²SCAN", "starting_structure": "a calculated one from the Alexandria database"}, "values": {"net_doping_per_cm3": [1e+18, 1e+19, 1e+20, 1e+21], "seebeck_coefficient_microvolt_per_K": {"300 K": [563, 366, 179, 51], "600 K": [653, 455, 261, 96], "900 K": [706, 508, 312, 134]}, "seebeck_coefficient_with_scattering_by_density_of_states_microvolt_per_K": {"300 K": [518, 321, 140, 31], "600 K": [606, 409, 217, 61], "900 K": [656, 458, 262, 88]}, "seebeck_coefficient_by_axis_microvolt_per_K": {"a": {"300 K": [562, 365, 178, 51], "600 K": [652, 454, 260, 96], "900 K": [705, 507, 311, 133]}, "c": {"300 K": [null, null, 182, null], "600 K": [656, 458, 264, 98], "900 K": [708, 510, 314, 135]}}, "conductivity_over_relaxation_time_1e18_per_ohm_m_s": {"300 K": [0.016, 0.16, 1.6, 16], "600 K": [0.016, 0.16, 1.6, 15], "900 K": [0.015, 0.15, 1.5, 15]}, "conductivity_over_relaxation_time_by_axis_1e18_per_ohm_m_s": {"a": {"300 K": [0.018, 0.18, 1.8, 17], "600 K": [0.018, 0.17, 1.7, 16], "900 K": [0.017, 0.17, 1.7, 16]}, "c": {"300 K": [null, null, 1.3, 13], "600 K": [0.013, 0.13, 1.3, 13], "900 K": [0.013, 0.13, 1.3, 12]}}, "fermi_level_below_the_valence_band_top_eV": {"300 K": [-0.1, -0.04, 0.03, 0.2], "600 K": [-0.26, -0.14, -0.01, 0.19], "900 K": [-0.44, -0.26, -0.08, 0.17]}, "conductivity_mass_in_electron_masses": {"300 K": [1.7, 1.7, 1.7, 1.8], "600 K": [1.8, 1.8, 1.8, 1.9], "900 K": [1.8, 1.8, 1.8, 1.9]}, "seebeck_mass_in_electron_masses": {"300 K": [1.7, 1.7, 1.7, 1.7], "600 K": [1.7, 1.7, 1.7, 1.7], "900 K": [1.7, 1.7, 1.7, 1.7]}, "highest_power_factor_over_relaxation_time_1e10_W_per_m_K2_s": {"300 K": 5.5, "600 K": 15, "900 K": 26}, "doping_at_that_power_factor_per_cm3": {"300 K": 2e+20, "600 K": 5e+20, "900 K": 9e+20}, "seebeck_coefficient_at_that_power_factor_microvolt_per_K": {"300 K": 129, "600 K": 136, "900 K": 144}, "gap_of_these_bands_eV": 2.97}, "ground_state": {"method": "r²SCAN", "program": "dft", "energy_above_hull_meV_per_atom": 34, "magnetic_order": "none"}, "notes_on_the_results": {"notes": ["The bands are r²SCAN's, corrected by a fit to HSE06's own levels at 36 k-points. Near the edges the fit misses a point that is left out of it by about 2 meV, on average.", "The bands have a gap of 2.97 eV, against a gap of 1.77 eV in r²SCAN with spin–orbit coupling.", "Within 0.3 eV of their top, the valence bands have maxima at Γ (one valley).", "The sums count the calculated bands' states within 1.2 eV of the band edges, with BoltzTraP2's limit on the Fermi function's argument (fd._FD_XMAX) set to 60. For the second set, our script finds the mean squared velocity at each energy in bins of 0.005 meV, on up to eight randomly shifted k-meshes.", "BoltzTraP2 interpolated the bands from 338 k-points that symmetry leaves distinct, and misses further points near the edges by about 1 meV. The crystal's lattice planes lie up to 8.8 Å apart, so each k-point near a band edge was put on a line of 12 across the zone, at right angles to those planes. As a check, the sums were repeated with lines of half as many, and with a Fourier series that is smoother from one line to the next, each time with other random shifts. That changes the given tables of Seebeck coefficients and conductivities by 5% or less, with a coefficient's size taken as at least 86 μV/K and at most 500. Any that it changes by over 5%, or doesn't give, is null, as is an axis's coefficient wherever its conductivity is. So is any mass or power factor that rests on one, or itself changes by over 10%, or whose best doping isn't settled."]}, "run_times": {"this_property": ["r²SCAN+SOC single point with band energies, 6 runs (18 atoms, 75 k-points): from 8 s (bands at 6 k-points) to 28 s (bands at 70 k-points) on 16 vCPUs (AMD EPYC), summing to 87 s.", "Gaussian-process model of a hybrid's correction to the bands, 3 runs: 1 s each on 4 vCPUs (AMD EPYC), summing to 3 s.", "HSE06+SOC single point with band energies, 2 runs (18 atoms, 18 k-points, light settings): 65 s (bands at 12 k-points) and 1.7 min (bands at 18 k-points) on 16 vCPUs (AMD EPYC).", "r²SCAN+SOC single point with band energies, 3 runs (18 atoms, 75 k-points): from 45 s (bands at 74 k-points) to 62 s (bands at 75 k-points) on 16 vCPUs (Intel Xeon), summing to 2.6 min.", "BoltzTraP2, band interpolation and Boltzmann transport, 3 runs (18 atoms, 10 bands): from 22 s (253 irreducible k-points) to 25 s (338 irreducible k-points) on 4 vCPUs (Intel Xeon), summing to 70 s.", "BoltzTraP2, band interpolation and search for valleys (18 atoms, 10 bands, 121 irreducible k-points): 3 s on 4 vCPUs (Intel Xeon).", "Together these used 1.9 vCPU-hours."]}}